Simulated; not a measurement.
{"formula": "MgMnSe2", "space_group": "P-4m2", "property": "surface energy and band edges", "of": {"face": "(0 0 1)", "termination": "half a plane of Mn, with Se at 1.44 Å beneath it as cut"}, "method": {"name": "r²SCAN+rVV10 on a slab, with HSE06 for the band edges that are marked so", "program": "dft", "known_error": "Magnets with a gap are untested, and on ten faces of other crystals ionisation energies were on average 0.8 eV too low in r²SCAN and 0.4 eV off in HSE06, and up to 1.7 and 1.1 too low."}, "notes": ["The slab was started in the crystal's magnetic order, and no other was tried at the face.", "The band edges are the crystal's own, and leave out the face's states in the gap.", "The moments are sizes, for each element's outermost atoms, however deep those lie. Each is within a sphere whose radius is about 0.4 of its atom's shortest bond, so a change in that bond at the face changes the value by that alone.", "The cut leaves half of one plane on each side, and a face that ends in a whole plane can have very different values.", "The cut breaks 11.6 Mn–Se (2.53 Å) bonds per nm², for the two new faces together.", "The slab's atoms weren't shaken in DFT, so any distortion that orders the orbitals at the face may have been missed. In our tests with a U on six faces whose ions have a choice of orbitals, shaking lowered two surface energies, by 12 and 23%.", "The slab is bare and stoichiometric. A learned potential (PET-OMat) chose its cut and starting positions, from which r²SCAN+rVV10 relaxed it, with its middle held. A reconstruction may have been missed.", "The remaining notes are on the crystal's structure and ground state.", "Without a U, the gap in r²SCAN+rVV10 of a compound with moments on an open d shell can be several times too narrow.", "r²SCAN+rVV10 can choose the wrong magnetic order, or give one to a crystal that really has none."], "caution": "Some of these results are doubtful; see the notes after them.", "structure": {"cell": {"a": 4.152, "c": 5.878}, "sites": [["Mg", "1a", 0, 0, 0], ["Mn", "1c", 0.5, 0.5, 0.5], ["Se", "2g", 0, 0.5, 0.255]], "relaxed_in": "r²SCAN+rVV10", "starting_structure": "a calculated one, made by putting other elements into a structure from the Materials Project or the Crystallography Open Database and relaxing it with the learned potential PET-OMat", "slab": {"atoms": 32, "thickness_A": 23.5, "surface_cell": {"a": 5.87, "b": 5.87, "gamma": 90.0}}}, "values": {"surface_energy_J_per_m2": 0.94, "ionisation_energy_eV": 5.78, "electron_affinity_eV": 2.95, "ionisation_energy_hse06_eV": 6.2, "electron_affinity_hse06_eV": 2.69, "gap_at_face_eV": 1.97, "empty_surface_states_below_conduction_bottom_eV": 0.86, "tensile_surface_stress_averaged_over_directions_N_per_m": -0.4, "outer_atoms_move_out_from_slab_middle_A": {"Mn": -1.16}, "moment_within_spheres_of_topmost_atoms_μB": {"Mn": 4.2}, "their_moment_within_spheres_in_the_crystal_μB": {"Mn": 4.26}}, "ground_state": {"method": "r²SCAN+rVV10", "program": "dft", "energy_above_hull_meV_per_atom": 29, "magnetic_order": "antiferromagnetic"}, "notes_on_the_results": {"notes": ["Relaxing moves Mn atoms by up to 1.2 Å, so the values are of a face that has rearranged, and may no longer end as it was cut.", "Another cut of this face gives 0.88 J/m²."]}, "run_times": {"this_property": ["The learned potential PET-OMat, first guess at the structure, which DFT may not use (8 atoms): 11 s on 4 vCPUs (AMD EPYC).", "The learned potential PET-OMat, screening and relaxations of candidate slabs, 3 runs (at most 96 atoms): from 37 s (1 face) to 4.0 min (12 faces) on 16 vCPUs, summing to 5.3 min.", "r²SCAN+rVV10 single point, 12 runs (spin-polarised, cell with vacuum): from 14 s (24 atoms, 9 k-points) to 64 s (64 atoms, 8 k-points) on 16 vCPUs (AMD EPYC), summing to 5.7 min.", "r²SCAN+rVV10 single point, 4 runs (spin-polarised): from 10 s (8 atoms, 54 k-points) to 25 s (24 atoms, 4 k-points, cell with vacuum) on 4 vCPUs (AMD EPYC), summing to 70 s.", "r²SCAN+rVV10 relaxation in a fixed cell, 8 runs (spin-polarised, cell with vacuum): from 25 s (24 atoms, 9 k-points, 4 steps) to 49 s (64 atoms, 3 k-points, 4 steps) on 16 vCPUs (AMD EPYC), summing to 4.5 min.", "r²SCAN+rVV10 single point with band energies, 4 runs (spin-polarised, cell with vacuum): from 68 s (32 atoms, 16 k-points, bands at 24 k-points) to 4.0 min (64 atoms, 8 k-points, bands at 18 k-points) on 16 vCPUs (AMD EPYC), summing to 8.0 min.", "r²SCAN+rVV10 single point with band energies (8 atoms, 32 k-points, bands at 1 k-point, spin-polarised): 8 s on 4 vCPUs (AMD EPYC).", "HSE06 single point with band energies (8 atoms, 32 k-points, bands at 2 k-points, spin-polarised): 23 s on 16 vCPUs (AMD EPYC).", "HSE06 single point, 4 runs (spin-polarised, cell with vacuum): from 51 s (24 atoms, 4 k-points) to 2.9 min (40 atoms, 3 k-points) on 16 vCPUs (AMD EPYC), summing to 7.9 min.", "Together these used 8.6 vCPU-hours.", "These runs were for 4 cuts of its faces together."]}}